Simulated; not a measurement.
{"formula": "Ag2CdSiTeS3", "space_group": "Cm", "property": "Pockels effect", "method": {"name": "r²SCAN perturbation theory for χ⁽²⁾, the Raman tensors, the Born charges and the vibrations at Γ, in a clamped cell at 0 K and at low optical frequency", "program": "The DFT code, with our own scripts for combining those by Veithen, Gonze and Ghosez's formula", "known_error": "In our tests on three crystals whose gaps in r²SCAN are under 1.5 eV, CdSe's r was 0.9 times the measured one, GaAs's 1.4 times, and CuCl's had the wrong sign."}, "notes": ["r is in Voigt's notation, with x along a, y along b and z normal to both. Symmetry gives the entries that aren't listed, and all change sign in the inverted crystal.", "Each largest value is over all polarisations of the light and directions of the field. The field's sense, which isn't given, is the one that makes r positive, and its parts' signs follow that.", "A field E changes the refractive index n by −n³rE/2.", "The electrons' and the ions' parts are given for the six largest entries only.", "The values leave out spin–orbit coupling.", "The remaining notes are on the crystal's structure and ground state.", "r²SCAN puts Cu's and Ag's filled d levels too high, so such a compound's gap is typically 0.6 to 1.1 eV too narrow, and can close."], "structure": {"cell": {"a": 8.236, "b": 7.94, "c": 7.135, "beta": 123.92}, "sites": [["Ag", "4b", 0, 0.2085, 0], ["Cd", "2a", 0.4714, 0, 0.4702], ["Si", "2a", 0.9532, 0, 0.4617], ["Te", "2a", 0.3198, 0, 0.7367], ["S", "2a", 0.8454, 0, 0.6725], ["S", "4b", 0.3625, 0.2832, 0.2453]], "relaxed_in": "r²SCAN", "starting_structure": "a calculated one from the Open Quantum Materials Database"}, "values": {"largest_r_pm_per_V": 5.08, "largest_n3r_pm_per_V": 94.0, "largest_n3r_over_the_permittivity_along_the_field_pm_per_V": 9.47, "of_the_largest_r": {"light_polarised": "at θ = 52° from z and φ = 0° from x", "field": "at θ = 52° from z and φ = 0° from x", "electrons_part_pm_per_V": 3.88, "ions_part_pm_per_V": 1.19, "clamped_permittivity_along_the_field": 10.0, "vibrations_that_give_most": [{"frequency_cm-1": 220, "part_pm_per_V": 1.16, "kinetic_energy": "75% on S and 14% on Te"}, {"frequency_cm-1": 318, "part_pm_per_V": -0.32, "kinetic_energy": "63% on S and 31% on Si"}, {"frequency_cm-1": 144, "part_pm_per_V": 0.27, "kinetic_energy": "47% on Cd and 37% on Te"}]}, "r_pm_per_V": {"r51": -3.22, "r13": -2.98, "r42": 1.4, "r53": -1.11, "r11": -0.9, "r31": -0.85, "r62": -0.63, "r23": 0.61, "r33": -0.49, "r21": 0.26}, "electrons_parts_pm_per_V": {"r51": -2.03, "r13": -2.01, "r42": -0.27, "r53": -1.19, "r11": -0.68, "r31": -1.17}, "ions_parts_pm_per_V": {"r51": -1.18, "r13": -0.98, "r42": 1.67, "r53": 0.08, "r11": -0.22, "r31": 0.31}, "refractive_indices_for_light_polarised": {"along b": 2.531, "at θ = 42° from z and φ = 180° from x": 2.575, "at θ = 48° from z and φ = 0° from x": 2.646}}, "ground_state": {"method": "r²SCAN", "program": "dft", "energy_above_hull_meV_per_atom": 72, "magnetic_order": "none"}, "notes_on_the_results": {"notes": ["The electrons' response keeps r²SCAN's own gap, which is about 1.0 eV on its k-mesh, though a mesh can miss the band edges. The cell is clamped, as above its acoustic resonances, so the part that a piezoelectric strain adds is left out.", "The product n³r is largest for about the same light and field as r.", "The ratio of n³r to the clamped permittivity along the field is largest for about the same light and field as r."]}, "run_times": {"this_property": ["r²SCAN DFPT Raman tensors and χ⁽²⁾ with their ground state (8 atoms, 4×4×4 k-mesh, 800-point k-mesh for the density and further k-points of its own for the field's response): 8.3 min on 16 vCPUs (AMD EPYC).", "r²SCAN DFPT Γ-point phonons, permittivity and Born charges with their ground state (8 atoms, 128 k-points, 432-point k-mesh for the density and further k-points of its own for the field's response): 7 s on one H100 GPU.", "Together these used 2.2 vCPU-hours and 7 s of an H100."]}}